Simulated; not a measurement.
{"material": "Fm-3m PtIn₂(111) on Fm-3m Ir(111)", "family": "joints between two conductors", "design": {"substrate": "Ir", "film": "PtIn2", "fit": 1}, "method": "One abrupt interface between two stoichiometric slabs in vacuum, at 0 K, with the film strained to the substrate. Indices are on the axes of each space group's standard setting. Each crystal was relaxed beforehand in r²SCAN+rVV10 in VASP. The learned potential PET-MAD ranked its faces and endings, and with D3 chose the arrangement, and but for magnetic metals and some other magnets set the film's thinning and inner displacements and each slab's far face, which DFT holds as they are. r²SCAN+rVV10 in our DFT code (PAW, 480 eV, dipole correction) relaxed up to 6 Å on each side of the interface, and the same atoms of each slab alone, for up to three pairs of endings. The values are those of the pair with the highest work of separation less the cost of its two cuts, which is the potential's less what the bare slabs gain in DFT.", "check_against_measurements": {"summary": "The works were compared with published values for 30 pairs. The 6 pairs of solid elements, whose values rest on estimated surface energies, were 0.27 J/m² off (root mean square), but the 24 of a metal on a carbide, nitride or boride, mostly measured as liquid drops and then raised by 28% (the median by which the solid metals' calculated surface energies exceed their liquids' measured surface tensions), were 1.3 J/m² too high on average, and their differences hardly beat predicting none (1.15 against 1.26 J/m²). The work functions of 41 faces, nearly all of elements, were 0.31 eV off, and 0.11 eV too low on average. Works between other compounds, and the distance, are unchecked. About a fifth of the library was added after this comparison: most of its magnets, ordered alloys and semimetals, every crystal of over 24 atoms, and those with Pr, Nd or a noble gas.", "properties": {"work of separation": {"bar": "missed, with an error in a change of 1.18 J/m², against a bar of 0.45 and 1.44 for predicting no change", "least_change_taken_as_resolved": "1.45 J/m²"}, "contact potential": {"bar": "missed, with an error in a change of 0.41 eV, against a bar of 0.30 and 0.82 for predicting no change", "least_change_taken_as_resolved": "0.45 eV"}}}, "warnings": ["Nothing tests how far the two crystals would react in time, or whether this interface could be grown. Other faces, endings or oxygen contents can give very different values."], "substrate": {"formula": "Ir", "space_group": "Fm-3m", "lattice_lengths_A": [3.833, 3.833, 3.833], "face": "(111)", "cells_in_the_ending": 1, "outer_planes_before_relaxing": "Ir, Ir at 2.2 Å", "bare_work_function_eV": 5.63}, "film": {"formula": "PtIn2", "space_group": "Fm-3m", "lattice_lengths_A": [6.387, 6.387, 6.387], "face": "(111)", "cells_in_the_ending": 1, "outer_planes_before_relaxing": "In, Pt at 0.9 Å, In at 1.8 Å", "on_the_relaxed_bare_face": "each element's outermost atom lies at a depth of 0.0 Å for In and 0.7 Å for Pt", "note": "The lattice lengths are the unstrained crystal's, and the bare levels the strained film's.", "bare_work_function_eV": 4.14}, "fit": "1 cell of PtIn₂(111) on 3 of Ir(111), with [1-10] along [1-21], in 19.1 Å² and 30 atoms; the film is strained by +3.9% and +3.9% in the plane and −3.9% along its normal", "values": {"work_of_separation_J_per_m2": 3.02, "shortest_distance_across_A": 2.74, "contact_potential_eV": -1.49}, "standard_errors": {}, "definitions": {"work_of_separation_J_per_m2": "The energy to part the interface into two relaxed slabs, with the film still strained.", "shortest_distance_across_A": "The shortest distance between an atom of the substrate and one of the film.", "contact_potential_eV": "The film's work function less the substrate's, on the bare faces that join."}, "search": ["the learned potential PET-MAD, with D3's dispersion, relaxed 32 placings, and has a work of separation of 2.98 J/m² for this one", "PtIn₂ ends, before relaxing and in one cell of its face, in In, Pt at 0.9 Å, In at 1.8 Å"], "other_endings": [], "bonding": "shortest distance across 2.74 Å (In–Ir, the film's atom first); contacts within 1.17 times their covalent radii and 0.7 Å of both atoms' shortest: In–Ir 15.7 per nm² at 2.74–2.76 Å, Pt–Ir 15.7 per nm² at 2.90–2.92 Å", "structure": {"cell_A": [[0.0, 4.694, 0.0], [-4.065, -2.347, 0.0], [0.0, 0.0, 38.4]], "symbols": "Ir Ir Ir Ir Ir Ir Ir Ir Ir Ir Ir Ir Ir Ir Ir Ir Ir Ir In Pt In In Pt In In Pt In In Pt In", "substrate_atoms": 18, "positions_from_the_learned_potential_A": [[-1.35, 0.78, 6.78], [-2.71, 1.56, 8.95], [-2.71, 0.0, 11.15], [-1.35, 0.79, 13.39], [-2.71, 1.57, 15.55], [-2.67, 0.03, 17.78], [-2.71, 3.13, 6.78], [-4.06, -0.78, 8.95], [0.0, 0.0, 11.15], [-2.72, -1.56, 13.39], [-4.07, -0.78, 15.61], [-4.06, 2.3, 17.78], [-4.06, 0.78, 6.78], [-1.35, 3.91, 8.95], [-1.36, 2.35, 11.15], [-4.06, 0.78, 13.39], [-1.36, -0.78, 15.58], [-1.4, 2.37, 17.78], [-1.34, 3.91, 31.62], [-2.7, 1.56, 30.92], [-4.05, -0.78, 30.17], [-2.7, 1.57, 28.21], [-4.06, -0.78, 27.43], [-1.35, 3.91, 26.62], [-4.06, -0.78, 24.7], [-1.35, 3.91, 23.93], [-2.7, 1.57, 23.03], [-1.35, 3.91, 21.23], [-2.71, 1.57, 20.23], [-4.06, -0.78, 20.0]], "relaxed_positions_A": [[-1.35, 0.78, 6.78], [-2.71, 1.56, 8.95], [-2.71, 0.0, 11.15], [-1.36, 0.79, 13.37], [-2.71, 1.56, 15.55], [-2.66, 0.04, 17.77], [-2.71, 3.13, 6.78], [-4.06, -0.78, 8.95], [0.0, 0.0, 11.15], [-2.72, -1.56, 13.38], [-4.07, -0.78, 15.6], [-4.05, 2.29, 17.77], [-4.06, 0.78, 6.78], [-1.35, 3.91, 8.95], [-1.36, 2.35, 11.15], [-4.07, 0.79, 13.37], [-1.36, -0.78, 15.58], [-1.42, 2.38, 17.76], [-1.34, 3.92, 31.64], [-2.69, 1.57, 30.95], [-4.05, -0.77, 30.19], [-2.7, 1.58, 28.23], [-4.06, -0.77, 27.45], [-1.35, 3.93, 26.64], [-4.06, -0.77, 24.72], [-1.36, 3.91, 23.93], [-2.72, 1.55, 23.06], [-1.37, 3.9, 21.24], [-2.71, 1.56, 20.25], [-4.07, -0.79, 19.98]], "largest_force_eV_per_A": 0.035}, "run_times": ["structure search with the learned potential PET-MAD and D3 (30 atoms): 71 s on 16 vCPUs (AMD EPYC).", "r²SCAN+rVV10 relaxation of a slab in our DFT code, 3 runs (12 to 30 atoms): 25 to 58 s each on 16 vCPUs (Intel Xeon).", "r²SCAN+rVV10 single point of a slab in our DFT code, 3 runs (12 to 30 atoms): 19 to 105 s each on 16 vCPUs (AMD EPYC, Intel Xeon)."]}